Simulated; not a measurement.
{"formula": "NiRhF6", "space_group": "Fm-3m", "property": "effective masses", "method": {"name": "r²SCAN+U without spin–orbit coupling or phonons, as the bare bands' conductivity masses, averaged over each edge's carriers at 300 K", "program": "The DFT code and BoltzTraP2 26.3.1"}, "notes": ["The distance to the next band is the least at one k-point, among the states within 0.1 eV of the edge.", "The masses are averaged over magnetic domains.", "A density-of-states mass is that of one band with both spins which would hold as many carriers.", "The moments are held in their order, which a real crystal may have lost at 300 K. Another order, even of nearly the same energy, can halve or double a heavy mass.", "These masses can depend strongly on the U, and with the same U two codes differed by a quarter in one of our tests. Real carriers in such a crystal may hop as small polarons, which are left out.", "Coordinates of k are in the reciprocal axes of the conventional cell.", "The remaining notes are on the crystal's structure and ground state.", "r²SCAN+U can choose the wrong magnetic order, or give one to a crystal that really has none."], "caution": "Some of these results are doubtful; see the notes after them.", "structure": {"cell": {"a": 7.786}, "sites": [["Ni", "4a", 0, 0, 0], ["Rh", "4b", 0.5, 0.5, 0.5], ["F", "24e", 0.2543, 0, 0]], "relaxed_in": "r²SCAN+U (U = 2.4 eV on Ni)", "starting_structure": "a calculated one from the Alexandria database"}, "values": {"electron_mass_mₑ": 9.3, "electron_density_of_states_mass_mₑ": 14, "effective_density_of_conduction_states_at_300_K_per_cm3": 1.3e+21, "conduction_bottom_at": "near k = (0.5, 0.5, 0.03)", "distance_to_the_next_conduction_band_of_its_spin_eV": 1.47, "distance_to_the_conduction_bottom_of_the_other_spin_eV": 1.35, "hole_mass_mₑ": 4.9, "hole_density_of_states_mass_mₑ": 10, "effective_density_of_valence_states_at_300_K_per_cm3": 8.1e+20, "valence_top_at": "X", "distance_to_the_next_valence_band_of_its_spin_eV": 0.0, "distance_to_the_valence_top_of_the_other_spin_eV": 0.29}, "ground_state": {"method": "r²SCAN+U", "program": "dft", "energy_above_hull_meV_per_atom": 74, "magnetic_order": "ferromagnetic"}, "notes_on_the_results": {"notes": ["HSE06 puts the conduction bottom at L, so the electrons' masses may differ from these.", "HSE06 puts the valence top at Γ, so the holes' masses may differ from these.", "The gap of these bands, 0.34 eV, is well under HSE06's, 1.98, but HSE06 can overstate the gaps of such compounds, so either may be the nearer.", "The real crystal may be a metal, without these band edges.", "The remaining notes are on the crystal's structure and ground state.", "The crystal lies 74 meV per atom above another structure of this formula, one from the Materials Project in space group R-3.", "A distortion to a lower symmetry shifts atoms by up to 0.03 Å, which is averaged out in the structure that is given.", "The crystal has moments on Rh, which has no U, and in our tests on such compounds the gap in r²SCAN+U was typically a third of HSE06's.", "The ground state leaves out spin–orbit coupling, which is strong on Rh, and can change or remove the moments, and with them the order and any gap."], "on_the_method": {"known_error": "We have no test on magnets or on bands as narrow as its electrons' and holes', whose masses depend strongly on the functional and the U, and whose real carriers often hop as small polarons."}}, "run_times": {"this_property": ["r²SCAN+U single point with band energies, 3 runs (8 atoms, 7×7×7 k-mesh, spin-polarised): from 10 s (bands at 2 k-points) to 17 s (bands at 50 k-points) on 4 vCPUs (AMD EPYC), summing to 41 s.", "r²SCAN+U single point with band energies, 3 runs (8 atoms, 7×7×7 k-mesh, spin-polarised): from 15 s (bands at 277 k-points) to 19 s (bands at 320 k-points) on 16 vCPUs (AMD EPYC), summing to 52 s.", "BoltzTraP2, band interpolation and Boltzmann transport (8 atoms, 5 bands, 293 irreducible k-points): 7 s on 4 vCPUs (AMD EPYC).", "Together these used 17 vCPU-minutes."]}}